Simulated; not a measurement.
{"formula": "Cs3NdAc2Te6", "space_group": "C2/m", "property": "effective masses", "method": {"name": "r²SCAN+rVV10 without spin–orbit coupling or phonons, as the bare bands' conductivity masses, averaged over each edge's carriers at 300 K", "program": "Our DFT code and BoltzTraP2 26.3.1", "known_error": "We have no test with 4f electrons in the core, and in our tests against HSE06 with spin–orbit coupling, r²SCAN's mean masses were 8% off for the electrons of 12 semiconductors and 13% off for the holes of nine, which were mostly too light."}, "notes": ["A carrier's mass is the harmonic mean over directions.", "The distance to the next band is the least at one k-point, among the states within 0.1 eV of the edge.", "Spin–orbit coupling on its heavy atoms can change the masses markedly.", "Real 4f levels, which are left out, can lie within the gap, and then take the place of a band edge.", "Coordinates of k are in the reciprocal axes of the conventional cell.", "The remaining notes are on the crystal's structure and ground state.", "Nd is calculated as trivalent, with its 4f electrons held in the core, so their moment and levels are left out. Its PAW file is pslibrary's, regenerated with an added f projector that was set by agreement with VASP.", "The gap in r²SCAN+rVV10 is typically 20 to 30% too narrow, by our tests.", "With spin–orbit coupling a gap in r²SCAN+rVV10 is usually too narrow, so it needn't be nearer the real one than the gap without.", "The ground state's values with spin–orbit coupling are our DFT code's without it, plus the changes that VASP finds in r²SCAN, since our DFT code can't add it with our PAW files that hold 4f electrons in the core."], "caution": "The crystal's structure or ground state is in some doubt; see the notes after the results.", "structure": {"cell": {"a": 8.294, "b": 14.364, "c": 9.303, "beta": 107.3}, "sites": [["Cs", "2a", 0, 0, 0], ["Cs", "4g", 0, 0.3303, 0], ["Nd", "2d", 0, 0.5, 0.5], ["Ac", "4h", 0, 0.1663, 0.5], ["Te", "4i", 0.2459, 0, 0.7031], ["Te", "8j", 0.2282, 0.3389, 0.7016]], "relaxed_in": "r²SCAN+rVV10", "starting_structure": "a calculated one from the Alexandria database"}, "values": {"electron_mass_mₑ": 0.5, "electron_masses_by_direction_mₑ": {"along b": 0.45, "at 4° from a": 0.46, "at 4° from the normal to the ab plane": 0.63}, "electron_density_of_states_mass_mₑ": 1.2, "effective_density_of_conduction_states_at_300_K_per_cm3": 3.3e+19, "conduction_bottom_at": "zone-boundary point k = (0, 1, 0)", "distance_to_the_next_conduction_band_eV": 0.25, "hole_mass_mₑ": 0.83, "hole_masses_by_direction_mₑ": {"along a": 0.61, "along b": 0.62, "normal to the ab plane": 2.7}, "hole_density_of_states_mass_mₑ": 1.4, "effective_density_of_valence_states_at_300_K_per_cm3": 4.3e+19, "valence_top_at": "Γ", "distance_to_the_next_valence_band_eV": 0.0}, "ground_state": {"method": "r²SCAN+rVV10", "program": "our DFT code", "energy_above_hull_meV_per_atom": 4, "magnetic_order_without_4f_moments": "none"}, "notes_on_the_results": {"notes": ["Two bands meet at the valence top, to within 5 meV.", "The remaining notes are on the crystal's structure and ground state.", "The ground state's band edges weren't searched for again with spin–orbit coupling, so its gap with that may be too wide."]}, "run_times": {"this_property": ["Our DFT code, r²SCAN+rVV10 single point with band energies, 6 runs (12 atoms, 3×3×3 k-mesh): from 23 s (bands at 33 k-points) to 2.4 min (bands at 320 k-points) on 16 vCPUs (Intel Xeon), summing to 10 min.", "BoltzTraP2, band interpolation and Boltzmann transport (12 atoms, 9 bands, 741 irreducible k-points): 20 s on 4 vCPUs (AMD EPYC).", "Together these used 2.7 vCPU-hours."]}}